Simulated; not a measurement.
{"formula": "Sr3CoInO6", "space_group": "R-3c", "property": "lattice thermal conductivity", "of": {"temperature_K": 300}, "method": {"name": "the phonons' Boltzmann equation with three-phonon, four-phonon and isotope scattering, and wave-like tunnelling between branches, on forces from r²SCAN+U", "program": "The DFT code, phono3py 4.13 and FourPhonon 1.3, with our own scripts for the force constants", "known_error": "In our test of r²SCAN near 300 K on 44 crystals that are bonded in three dimensions, it lay typically 13% above single crystals' measured values and 50% above polycrystals', and one in ten was off by a factor of 2."}, "notes": ["The crystal is taken as perfectly ordered, and any mixing of its elements on one kind of site, as in a solid solution, would usually lower the conductivity, and greatly if their masses differ widely.", "The conductivity is a mean over directions, for the perfect lattice as it is at 0 K, whether or not that survives to this temperature.", "The force constants were fitted to the forces in 64 randomly displaced supercells, with Born charges found by perturbation theory with r²SCAN+U.", "The strongest bonds set the cubic forces' share, which says little of a loosely held atom.", "The carriers' medians are weighted by the heat that each mode carries, and that of the free path needn't be the product of the other two. These medians follow whichever modes still carry the heat, so more scattering can raise them.", "Branches are counted from the lowest at each wavevector.", "The phonons' mesh has 375 wavevectors, and a listed mode's share of the heat is that of all its equivalent wavevectors together. The modes nearest Γ also stand for the longer waves that the mesh misses, so their shares, and those of the lowest frequencies, depend on the mesh.", "Tunnelling between branches is in the conductivity, and is left out of the shares of the heat and of the medians.", "Wavevectors q are in the reciprocal axes of the conventional cell.", "The remaining notes are on the crystal's structure and ground state.", "In a compound of low-spin Fe, Co or Ni without moments, the gap in r²SCAN+U can be too wide as well as too narrow."], "structure": {"cell": {"a": 9.592, "c": 11.058}, "sites": [["Sr", "18e", 0.3684, 0, 0.25], ["Co", "6b", 0, 0, 0], ["In", "6a", 0, 0, 0.25], ["O", "36f", 0.0208, 0.171, 0.3911]], "relaxed_in": "r²SCAN+U (U = 2.3 eV on Co)", "starting_structure": "a guess, made by putting other elements into another crystal's structure, and relaxing or resizing it with learned potentials"}, "values": {"conductivity_W_per_m_K": 7.0, "conductivity_by_axis_W_per_m_K": {"a": 5.9, "b": 5.9, "c": 9.3}, "isotopically_pure_conductivity_W_per_m_K": 7.0, "conductivity_in_100_nm_grains_W_per_m_K": 4.6, "conductivity_by_axis_within_one_100_nm_grain_W_per_m_K": {"a": 3.7, "b": 3.7, "c": 6.3}, "frequency_below_which_heat_is_carried_in_100_nm_grains_cm-1": {"50%": 89, "90%": 213}, "percent_of_heat_by_the_lowest_three_branches_in_100_nm_grains": 59, "lattice_thermal_diffusivity_mm2_per_s": 2.8, "isochoric_heat_capacity_MJ_per_m3_K": 2.54, "heat_carriers": {"median_free_path_nm": 42, "median_speed_km_per_s": 3.2, "median_lifetime_ps": 11, "percent_of_heat_capacity_that_carries_half_the_heat": 0.77}, "frequency_below_which_heat_is_carried_cm-1": {"50%": 62, "90%": 167}, "percent_of_heat_by_frequency_cm-1": {"0 to 50": 36, "50 to 75": 20, "75 to 100": 17, "100 to 125": 6, "125 to 150": 6, "150 to 175": 6, "175 to 200": 2, "200 to 225": 2, "225 to 250": 1, "over 250": 4}, "percent_of_heat_by_branch": {"1": 20, "2": 27, "3": 25, "4": 3, "5": 2, "6": 1, "7 to 66": 22}, "modes_that_carry_the_most_heat": [{"branch": 3, "at": "q = (1/5, 0, 0)", "equivalent_wavevectors": 6, "frequency_cm-1": 47, "speed_km_per_s": 5.8, "lifetime_ps": 31, "percent_of_heat": 6.8}, {"branch": 2, "at": "q = (1/5, 0, 0)", "equivalent_wavevectors": 6, "frequency_cm-1": 27, "speed_km_per_s": 3.4, "lifetime_ps": 60, "percent_of_heat": 4.5}, {"branch": 3, "at": "q = (0, 0, 1/5)", "equivalent_wavevectors": 2, "frequency_cm-1": 42, "speed_km_per_s": 6.8, "lifetime_ps": 57, "percent_of_heat": 4.5}, {"branch": 2, "at": "q = (1/5, 0, 1/5)", "equivalent_wavevectors": 6, "frequency_cm-1": 38, "speed_km_per_s": 3.8, "lifetime_ps": 46, "percent_of_heat": 3.5}, {"branch": 2, "at": "q = (0, 1/5, 1/5)", "equivalent_wavevectors": 6, "frequency_cm-1": 39, "speed_km_per_s": 3.7, "lifetime_ps": 44, "percent_of_heat": 3.3}, {"branch": 3, "at": "q = (1/5, 0, 1/5)", "equivalent_wavevectors": 6, "frequency_cm-1": 61, "speed_km_per_s": 5.8, "lifetime_ps": 16, "percent_of_heat": 2.9}, {"branch": 3, "at": "q = (0, 1/5, 1/5)", "equivalent_wavevectors": 6, "frequency_cm-1": 59, "speed_km_per_s": 5.8, "lifetime_ps": 16, "percent_of_heat": 2.8}, {"branch": 1, "at": "q = (1/5, 0, 0)", "equivalent_wavevectors": 6, "frequency_cm-1": 26, "speed_km_per_s": 3.2, "lifetime_ps": 39, "percent_of_heat": 2.8}], "heat_capacity_weighted_anharmonic_linewidth_percent_of_frequency": 1.6, "cubic_forces_at_classical_thermal_displacements_percent_of_harmonic": 14, "four_phonon_percent_of_heat_carrying_phonons_scattering": 4, "tunnelling_percent_of_conductivity": 6}, "ground_state": {"method": "r²SCAN+U", "program": "dft", "energy_above_hull_meV_per_atom": 0, "magnetic_order": "none"}, "notes_on_the_results": {"notes": ["The conductivity would be 4% higher without four-phonon scattering, and unchanged in the relaxation-time approximation.", "Our own correction for the longest sound waves, which phono3py's mesh samples poorly, gives 14% of the conductivity.", "The grains' walls are taken to scatter every phonon. The conductivity in grains includes 0.40 W/(m K) of tunnelling, which was calculated again with the walls' scattering added to the modes' widths. The values by axis within one grain include tunnelling.", "Tunnelling isn't calculated again for the mean values without four-phonon scattering and with one isotope of each element, but is held at 0.40 W/(m K).", "By the fitted force constants, the lowest optical mode at Γ is 109 cm⁻¹, moving the atoms mostly perpendicular to c, with 62% of its kinetic energy on In and 30% on Sr; and the lowest mode of the waves that double the cell, at q = (1/2, 0, 1/2), is 76 cm⁻¹, moving the atoms mostly perpendicular to c, with 51% of its kinetic energy on Sr, 29% on In and 14% on O. A mode can be low because its atoms are heavy, so these shares needn't show which atom is held most loosely.", "A separate calculation of its harmonic spectrum, by frozen waves, found no imaginary mode at its own wavevectors."]}, "run_times": {"this_property": ["Drawing of randomly displaced supercells: 3 s on 4 vCPUs (AMD EPYC).", "r²SCAN+U single point, 56 runs: from 9 s (110 atoms, 2 k-points) to 37 s (110 atoms, 2×2×2 k-mesh) on 16 vCPUs (AMD EPYC), summing to 17 min.", "r²SCAN+U single point, 12 runs (66 atoms, 4 k-points): 24 to 31 s each on 4 vCPUs (AMD EPYC), summing to 5.5 min.", "r²SCAN+U DFPT permittivity and Born charges with their ground state (22 atoms, 32 k-points, further k-points of its own for the field's response): 23 s on 16 vCPUs (AMD EPYC).", "phono3py and FourPhonon, phonon Boltzmann transport with three-phonon scattering and randomly sampled four-phonon processes, after a fit of force constants to given forces (22 atoms, 375 three-phonon q-points): 7.3 min on 16 vCPUs (AMD EPYC).", "Together these used 7.1 vCPU-hours."]}}